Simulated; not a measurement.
{"title": "Solution and diffusion of B in amorphous Ta₂N", "host": "amorphous Ta₂N", "guest": "B", "method": "Plane-wave PAW DFT in VASP 6.6.1, as means over periodic cells of 100 to 120 atoms that learned potentials quenched. The learned potential PET-MAD-S 1.6 mapped the guest's sites and hops. r²SCAN chose among them, and relaxed the lowest site and the highest saddle. PBEsol and RPBE are single points on those structures, scaled to their own volumes of the host, and may themselves prefer others. The searches, relaxations and vibrations used 400 eV, the k-point (¼, ¼, ¼), Gaussian smearing of 0.15 eV and, for most elements, cheaper PAW files. The final single points used 500 eV, a shifted 2×2×2 mesh and smearing of 0.1 eV, extrapolated to none, with the files B_GW, N_GW_new, Ta_pv. Atoms were moved without spin. r²SCAN's final run was repeated from starting moments for the glass alone, and for another structure if that or a rough test of its own gained over 0.01 eV. The lower counts, and the other methods have no spin. r²SCAN favours moments, so a few μB in a cell needn't mean that the real glass is magnetic. The potential's own forces on the glass alone were subtracted from it, and we added weak springs against the glass's rearrangements, which it puts too low. Sites and tops were ranked by DFT's single points, less the potential's estimate of their further relaxation, and it also chose the steps of DFT's relaxations. The highest saddle was converged on DFT's forces, has a negative curvature along its mode, and was relaxed to both sides. The energies of the other sites and tops are r²SCAN's single points at structures that the potential relaxed, and so are too high, and can lie over the converged saddle. The chain's neighbours and jumps are all the potential's, and its sample of places is spread evenly over the potential's ranking.", "lab_check": "This sort of case hasn't been checked against measurements. For H in metallic glasses, the same calculation mostly gave barriers that were too high, by 30 to 80%, and too low a D.", "known_errors": "Six cells with H, O or F were repeated in r²SCAN in four ways: on a 3×3×3 mesh, at 600 eV with more exact PAW files, relaxed on the final settings, and in a second program (our DFT code). The activation energy of diffusion moved by at most 0.08 eV or 6%, and the solution energy by at most 0.03 eV or 14% for H, and 0.11 eV or 3% for O and F. The search can err by more. A harder map, from another seed, changed neither energy in three cells with H. In six with O or F it left the solution energy alone, and changed the activation energy by −7 to +3%, or once by −13% through a fall of the glass's own. In three with Cl it moved the solution energy by −0.9 to +0.2 eV (up to 70%), and the activation energy by −8 to +39%. Relaxing four more sites in DFT gave a lower total energy in 2 of 12 cells with O or F, by 8 and 24% of the activation energy, perhaps through falls of the glass's own. No other guest had these tests. They came before a further search, with the guest in each host atom's place, which a cell names if it had it. Between the cells of one glass, the activation energy of diffusion has a standard deviation of about 15%. The solution energy's is 0.06 eV for H in alloys and 0.2 eV in nitrides and carbides (of a typical 0.4 eV), 0.2 to 0.3 eV for N, O and F (about 10%), 0.3 to 0.4 eV for B, C and Cl (35 to 50%), and 0.2, 0.45 and 0.7 eV for He, S and Ar (about 20%). Br's is 0.7 eV, as large as its typical value. A smaller difference between two hosts may be chance.", "the_host": {"cells": "3 periodic cells with no surface, chosen from four or five for a low energy and no strong Bragg peak, though so small a cell can be partly ordered or demixed. Learned potentials quenched them from the melt (NEP89, under 1 GPa, at about 600 K/ps; PET-MAD-S 1.6 at about 3000 K/ps), with springs to keep hot anions from pairing. The learned PET-MAD-S 1.6 annealed each briefly and kept whichever of 460 or more local disturbances, swaps of unlike atoms among them, lowered it, and r²SCAN relaxed it to about zero stress, in our DFT code, which also gave its density and modulus. Such a glass can still settle further, and a deposited film can be more porous, less pure or crystalline.", "atoms_in_a_cell": {"N": 36, "Ta": 72}, "density_g_cm3": 14.87, "rough_bulk_modulus_GPa": 240.0}, "definitions": "The guest is one added, neutral atom in a cell of fixed size. No atom is taken out, so a slow reaction with the film could end lower. Its solution energy is that of the lowest site found, over the glass and one atom's share of α-rhombohedral B, in the same method. The activation energy of permeation is that of the highest saddle on the lowest chain of hops found that repeats without end, in whichever direction is easiest, from the same zero, and can be negative. That of diffusion is the difference of the two. Both are for a dilute guest that has found the lowest site, with no pores, surfaces or other guests, and none of the three includes vibrations. A chain restores the glass once in each period, so any easier way that leaves it changed, as by trading places with its atoms, is missed. Sites at which the potential shows that the glass has had a fall of its own aren't used. Where DFT still finds that the glass's moves at the site or the saddle lower it without the guest, that energy counts from the lower glass. The guest's own damage can hide such a fall, and none is taken out of the total energies of the chain and the other places. Vibrations are the guest's own, harmonic, with the host held, and at the saddle the two highest count. All three can be real there, since the unstable mode also moves the host. A zero-point term is to be added to its energy. D can be off by several orders of magnitude, and by most when cold. It's the chain's mean squared jump times the quantum harmonic rate from the lowest site over the highest saddle, with no tunnelling, no other sites filled and no other saddles. Its mean over the cells is geometric. A partial volume comes from the rise in pressure and the host's rough bulk modulus, and so does the estimated change at a relaxed volume, which isn't included in any value. Neighbours are at most 15% farther than the nearest atom, or 28% once each distance is divided by the sum of the two covalent radii. atoms_near gives the x, y and z from the guest, in Å, of the atoms within 3.4 Å. Charges are Bader's.", "means_over_the_cells": {"solution_energy_eV": {"r²SCAN": -1.66, "PBEsol": -1.64, "RPBE": -1.51}, "activation_energy_of_permeation_eV": {"r²SCAN": 1.7, "PBEsol": 1.47, "RPBE": 1.58}, "activation_energy_of_diffusion_eV": {"r²SCAN": 3.36, "PBEsol": 3.11, "RPBE": 3.09}, "zero-point_terms_eV": {"r²SCAN": {"activation_energy_of_diffusion": -0.02}}, "log10_of_D_in_m²_per_s": {"25 °C": {"r²SCAN": -63.3, "PBEsol": -59.1, "RPBE": -58.7, "spread": 4.6}, "100 °C": {"r²SCAN": -51.9, "PBEsol": -48.5, "RPBE": -48.2, "spread": 3.7}, "400 °C": {"r²SCAN": -31.7, "PBEsol": -29.8, "RPBE": -29.6, "spread": 2.0}}}, "methods_agree_on_the_sign_of": {"solution_energy": true, "activation_energy_of_permeation": true}, "methods'_spread_as_a_%_of_the_activation_energy_of_diffusion": 8, "by_cell": {"cell 1": {"search": "On the potential, 220 starts, 100 shakes of the lower sites and 727 rough paths gave sites at 134 places over 1 Å apart, and 88 saddles. No saddles were found to join 12 of the paths that were refined, which count by their highest points. In its further search for the lowest site, 1014 starts had the guest in a host atom's place, and that atom in a hole beside it.", "solution_energy_eV": {"r²SCAN": -1.28, "PBEsol": -1.31, "RPBE": -1.11}, "activation_energy_of_permeation_eV": {"r²SCAN": 1.67, "PBEsol": 1.46, "RPBE": 1.53}, "activation_energy_of_diffusion_eV": {"r²SCAN": 2.95, "PBEsol": 2.77, "RPBE": 2.64}, "r²SCAN": {"lowest_site": {"neighbours_Å": "Ta 2.30, Ta 2.40, Ta 2.43, Ta 2.43, Ta 2.46, Ta 2.47, Ta 2.48, Ta 2.83", "charge_e": -1.53, "cell's_moment_μB": {"with_the_guest": 0.0, "glass_alone": 0.0}, "wavenumbers_per_cm": "435, 468, 608", "partial_volume_Å³": 3.2, "estimated_change_at_a_relaxed_volume_eV": -0.02, "host's_largest_move_Å": "N 2.10", "without_the_guest": "the glass relaxes to another state, at +0.18 eV on the searches' settings", "atoms_near": "Ta 1.85 1.06 0.86; Ta 0.42 -1.23 2.01; Ta -1.96 0.66 -1.28; Ta -0.93 -2.05 -0.91; Ta 0.96 0.53 -2.20; Ta -1.14 1.26 1.79; Ta 1.86 -1.53 -0.62; Ta 0.17 2.78 -0.49; N 0.48 -1.61 -2.35; N -1.83 2.30 0.13; N -1.18 -2.49 1.16; Ta -2.71 -1.09 1.65"}, "highest_saddle": {"neighbours_Å": "N 1.55, Ta 2.19, Ta 2.20, Ta 2.31, Ta 2.33, Ta 2.34, Ta 2.77", "charge_e": -0.5, "cell's_moment_μB": {"with_the_guest": 0.0, "glass_alone": 0.0}, "wavenumbers_per_cm": "452, 582, 786", "partial_volume_Å³": 5.5, "estimated_change_at_a_relaxed_volume_eV": -0.04, "host's_largest_move_Å": "Ta 0.59", "without_the_guest": "the glass relaxes back", "atoms_near": "N -1.32 -0.76 0.29; Ta 0.41 -1.99 0.83; Ta -0.93 1.99 -0.06; Ta 1.54 0.93 -1.45; Ta 1.26 1.17 1.56; Ta -0.72 -1.31 -1.79; Ta -1.50 0.38 2.29; N 0.34 -0.79 2.64; Ta -3.16 0.22 -0.13"}, "total_energies_over_the_lowest_site's_on_the_searches'_settings_eV": {"an_even_sample_of_the_places": [["1 N, 7 Ta", 0.92], ["1 N, 6 Ta", 1.19], ["5 Ta", 1.77], ["6 Ta", 1.96], ["1 N, 5 Ta", 2.45], ["2 N, 5 Ta", 2.67], ["1 N, 6 Ta", 3.1], ["1 N, 6 Ta", 3.66], ["5 Ta", 4.0], ["1 N, 5 Ta", 4.84]], "one_period_of_the_chain": [{"from": "7 Ta", "site_eV": 0.91, "jump_Å": 1.9, "through": "1 N, 6 Ta", "converged_saddle_eV": 3.2}, {"from": "1 N, 8 Ta", "site_eV": 2.83, "jump_Å": 0.3, "through": "1 N, 8 Ta", "top_eV": 3.03}, {"from": "1 N, 8 Ta", "site_eV": 2.62, "jump_Å": 1.0, "through": "1 N, 8 Ta", "top_eV": 2.76}, {"from": "1 N, 8 Ta", "site_eV": 2.55, "jump_Å": 1.9, "through": "6 Ta", "top_eV": 3.38}, {"from": "6 Ta", "site_eV": 2.19, "jump_Å": 2.3, "through": "1 N, 5 Ta", "rough_path's_top_eV": 3.28}, {"from": "6 Ta", "site_eV": 1.92, "jump_Å": 2.2, "through": "1 N, 4 Ta", "top_eV": 3.01}, {"from": "1 N, 6 Ta", "site_eV": 1.72, "jump_Å": 1.1, "through": "1 N, 5 Ta", "top_eV": 1.8}, {"from": "2 N, 6 Ta", "site_eV": 1.35, "jump_Å": 1.1, "through": "1 N, 5 Ta", "top_eV": 1.78}, {"from": "1 N, 5 Ta", "site_eV": 1.79, "jump_Å": 1.8, "through": "1 N, 4 Ta", "rough_path's_top_eV": 2.36}, {"from": "1 N, 6 Ta", "site_eV": 1.65, "jump_Å": 0.6, "through": "1 N, 6 Ta", "top_eV": 2.03}, {"from": "1 N, 7 Ta", "site_eV": 2.09, "jump_Å": 0.7, "through": "1 N, 8 Ta", "top_eV": 2.15}, {"from": "6 Ta", "site_eV": 1.75, "jump_Å": 1.8, "through": "1 N, 4 Ta", "top_eV": 3.0}, {"from": "1 N, 5 Ta", "site_eV": 2.73, "jump_Å": 1.3, "through": "1 N, 4 Ta", "top_eV": 2.9}, {"from": "1 N, 6 Ta", "site_eV": 2.43, "jump_Å": 0.4, "saddle": "none on the potential"}, {"from": "6 Ta", "site_eV": 1.58, "jump_Å": 2.9, "through": "4 Ta", "top_eV": 2.43}]}}}, "cell 2": {"search": "On the potential, 220 starts, 100 shakes of the lower sites and 629 rough paths gave sites at 128 places over 1 Å apart, and 79 saddles. No saddles were found to join 24 of the paths that were refined, which count by their highest points. In its further search for the lowest site, 1032 starts had the guest in a host atom's place, and that atom in a hole beside it.", "solution_energy_eV": {"r²SCAN": -1.96, "PBEsol": -1.88, "RPBE": -1.81}, "activation_energy_of_permeation_eV": {"r²SCAN": 1.91, "PBEsol": 1.85, "RPBE": 1.78}, "activation_energy_of_diffusion_eV": {"r²SCAN": 3.87, "PBEsol": 3.73, "RPBE": 3.59}, "r²SCAN": {"lowest_site": {"neighbours_Å": "Ta 2.30, Ta 2.33, Ta 2.40, Ta 2.42, Ta 2.43, Ta 2.44, Ta 2.56, Ta 2.62", "charge_e": -1.62, "cell's_moment_μB": {"with_the_guest": 0.0, "glass_alone": 0.0}, "wavenumbers_per_cm": "489, 515, 611", "partial_volume_Å³": 7.0, "estimated_change_at_a_relaxed_volume_eV": -0.06, "host's_largest_move_Å": "N 4.02", "without_the_guest": "the glass relaxes to another state, at +0.44 eV on the searches' settings", "atoms_near": "Ta -1.80 0.51 1.35; Ta 2.08 -1.06 -0.04; Ta -0.43 -1.95 -1.34; Ta 0.99 0.59 -2.13; Ta 0.50 2.37 -0.13; Ta -1.85 0.55 -1.50; Ta -0.23 -1.77 1.83; Ta 1.12 0.89 2.20; N -0.52 2.21 -2.07; N 2.40 1.80 0.78; N -0.68 -0.08 3.05; N 1.52 -2.89 -0.95"}, "highest_saddle": {"neighbours_Å": "N 2.13, Ta 2.15, Ta 2.19, Ta 2.26, Ta 2.31, Ta 2.63", "charge_e": -0.96, "cell's_moment_μB": {"with_the_guest": 0.0, "glass_alone": 0.0}, "wavenumbers_per_cm": "234i, 598, 739", "partial_volume_Å³": 8.5, "estimated_change_at_a_relaxed_volume_eV": -0.07, "host's_largest_move_Å": "Ta 0.63", "without_the_guest": "the glass relaxes back", "atoms_near": "N 0.72 -1.72 1.05; Ta 1.43 -0.07 -1.60; Ta -2.10 0.57 0.27; Ta -0.59 -2.12 -0.50; Ta 0.33 1.98 1.14; Ta 1.49 -0.25 2.15; N -1.30 0.79 2.18; N 1.83 1.95 -0.48; Ta -0.03 2.29 -1.67; N -2.38 -1.22 -1.21; Ta -1.15 -0.39 -2.84; N 0.48 -1.91 -2.46; N -1.75 -2.52 1.44"}, "total_energies_over_the_lowest_site's_on_the_searches'_settings_eV": {"an_even_sample_of_the_places": [["7 Ta", 1.57], ["6 Ta", 2.29], ["2 N, 4 Ta", 2.51], ["1 N, 5 Ta", 2.82], ["1 N, 4 Ta", 3.29], ["6 Ta", 3.52], ["1 N, 6 Ta", 3.27], ["1 N, 5 Ta", 3.72], ["1 N, 5 Ta", 4.57], ["2 N, 4 Ta", 4.9]], "one_period_of_the_chain": [{"from": "6 Ta", "site_eV": 3.39, "jump_Å": 1.4, "through": "1 N, 5 Ta", "converged_saddle_eV": 3.88}, {"from": "1 N, 5 Ta", "site_eV": 3.08, "jump_Å": 2.2, "through": "1 N, 5 Ta", "rough_path's_top_eV": 3.15}, {"from": "2 N, 4 Ta", "site_eV": 2.75, "jump_Å": 1.0, "through": "2 N, 5 Ta", "top_eV": 2.96}, {"from": "2 N, 4 Ta", "site_eV": 2.51, "jump_Å": 0.2, "through": "2 N, 4 Ta", "top_eV": 3.11}, {"from": "2 N, 4 Ta", "site_eV": 3.07, "jump_Å": 2.5, "through": "1 N, 5 Ta", "rough_path's_top_eV": 3.45}, {"from": "6 Ta", "site_eV": 2.56, "jump_Å": 1.5, "through": "5 Ta", "top_eV": 3.1}, {"from": "6 Ta", "site_eV": 2.36, "jump_Å": 1.0, "through": "1 N, 6 Ta", "top_eV": 2.97}, {"from": "1 N, 6 Ta", "site_eV": 2.8, "jump_Å": 1.8, "through": "1 N, 5 Ta", "top_eV": 3.48}, {"from": "1 N, 6 Ta", "site_eV": 2.62, "jump_Å": 1.6, "through": "1 N, 6 Ta", "top_eV": 3.29}, {"from": "5 Ta", "site_eV": 2.84, "jump_Å": 0.9, "through": "6 Ta", "rough_path's_top_eV": 2.73}, {"from": "6 Ta", "site_eV": 2.66, "jump_Å": 2.4, "through": "4 Ta", "top_eV": 3.19}, {"from": "7 Ta", "site_eV": 0.48, "jump_Å": 1.6, "through": "1 N, 5 Ta", "top_eV": 2.46}, {"from": "1 N, 5 Ta", "site_eV": 2.49, "jump_Å": 2.4, "through": "1 N, 5 Ta", "top_eV": 3.87}, {"from": "6 Ta", "site_eV": 2.29, "jump_Å": 1.8, "through": "5 Ta", "top_eV": 2.66}, {"from": "6 Ta", "site_eV": 1.93, "jump_Å": 2.7, "through": "5 Ta", "top_eV": 3.76}]}}}, "cell 3": {"search": "On the potential, 220 starts, 100 shakes of the lower sites and 492 rough paths gave sites at 134 places over 1 Å apart, and 53 saddles. No saddles were found to join 5 of the paths that were refined, which count by their highest points. Of its 192 minima, 5 weren't used, as the glass there had made a move that, on the potential, also lowers it without the guest. In its further search for the lowest site, 1034 starts had the guest in a host atom's place, and that atom in a hole beside it.", "solution_energy_eV": {"r²SCAN": -1.74, "PBEsol": -1.72, "RPBE": -1.62}, "activation_energy_of_permeation_eV": {"r²SCAN": 1.53, "PBEsol": 1.12, "RPBE": 1.42}, "activation_energy_of_diffusion_eV": {"r²SCAN": 3.27, "PBEsol": 2.83, "RPBE": 3.04}, "r²SCAN": {"lowest_site": {"neighbours_Å": "Ta 2.24, Ta 2.25, Ta 2.27, Ta 2.42, Ta 2.43, Ta 2.51, Ta 2.78", "charge_e": -1.59, "cell's_moment_μB": {"with_the_guest": 0.0, "glass_alone": 0.0}, "wavenumbers_per_cm": "348, 599, 659", "partial_volume_Å³": 5.4, "estimated_change_at_a_relaxed_volume_eV": -0.04, "host's_largest_move_Å": "Ta 0.20", "without_the_guest": "the glass relaxes back", "atoms_near": "Ta 0.32 2.02 -0.91; Ta 1.71 -1.09 -0.97; Ta -1.03 -1.99 0.38; Ta -0.49 0.94 2.17; Ta -2.31 0.72 -0.14; Ta -0.95 -0.71 -2.21; Ta 1.59 -1.06 2.01; N 1.68 1.11 2.26; Ta 2.93 1.08 0.62; N -0.03 1.20 -2.96; N -1.60 2.85 -0.92"}, "highest_saddle": {"neighbours_Å": "N 1.61, Ta 2.30, Ta 2.39, Ta 2.49, Ta 2.67, Ta 2.68", "charge_e": 0.14, "cell's_moment_μB": {"with_the_guest": 0.0, "glass_alone": 0.0}, "wavenumbers_per_cm": "240i, 432, 569", "partial_volume_Å³": 0.3, "estimated_change_at_a_relaxed_volume_eV": 0.0, "host's_largest_move_Å": "Ta 2.04", "without_the_guest": "the glass relaxes to another state, at +0.29 eV on the searches' settings", "atoms_near": "N 0.19 -1.51 -0.50; N -1.93 -0.15 0.01; Ta -0.94 -1.69 1.25; Ta 0.94 0.31 2.17; Ta 0.68 2.39 0.17; Ta -1.62 -1.06 -1.85; Ta -1.65 1.52 1.47; N 1.89 0.62 -1.95; Ta 1.32 -1.45 -2.24; Ta 2.94 0.53 -0.13; N -1.06 -0.24 2.82; Ta 2.12 -2.44 0.46; N 2.21 1.91 1.50"}, "total_energies_over_the_lowest_site's_on_the_searches'_settings_eV": {"an_even_sample_of_the_places": [["6 Ta", 0.96], ["5 Ta", 1.78], ["1 N, 6 Ta", 2.16], ["6 Ta", 2.51], ["1 N, 6 Ta", 2.65], ["1 N, 5 Ta", 2.88], ["5 Ta", 3.42], ["1 N, 6 Ta", 3.74], ["2 N, 5 Ta", 4.18], ["2 N, 4 Ta", 5.42]], "one_period_of_the_chain": [{"from": "1 N, 5 Ta", "site_eV": 2.54, "jump_Å": 2.6, "through": "1 N, 7 Ta", "converged_saddle_eV": 3.17}, {"from": "1 N, 6 Ta", "site_eV": 1.93, "jump_Å": 1.4, "through": "1 N, 5 Ta", "top_eV": 2.51}, {"from": "5 Ta", "site_eV": 2.25, "jump_Å": 0.2, "through": "6 Ta", "top_eV": 2.48}, {"from": "6 Ta", "site_eV": 1.31, "jump_Å": 1.9, "through": "5 Ta", "top_eV": 2.73}, {"from": "6 Ta", "site_eV": 2.51, "jump_Å": 0.9, "through": "5 Ta", "top_eV": 2.55}, {"from": "1 N, 6 Ta", "site_eV": 2.58, "jump_Å": 0.7, "through": "1 N, 6 Ta", "top_eV": 2.65}, {"from": "1 N, 7 Ta", "site_eV": 2.49, "jump_Å": 0.8, "through": "1 N, 6 Ta", "top_eV": 2.47}, {"from": "1 N, 7 Ta", "site_eV": 2.41, "jump_Å": 3.7, "through": "5 Ta", "rough_path's_top_eV": 2.98}, {"from": "1 N, 6 Ta", "site_eV": 2.23, "jump_Å": 0.1, "through": "1 N, 6 Ta", "top_eV": 2.41}, {"from": "1 N, 6 Ta", "site_eV": 2.49, "jump_Å": 0.8, "through": "5 Ta", "top_eV": 2.9}, {"from": "6 Ta", "site_eV": 2.86, "jump_Å": 2.0, "through": "1 N, 5 Ta", "top_eV": 3.21}, {"from": "1 N, 6 Ta", "site_eV": 1.37, "jump_Å": 1.0, "through": "1 N, 6 Ta", "top_eV": 1.33}, {"from": "7 Ta", "site_eV": 0.12, "jump_Å": 2.6, "through": "5 Ta", "converged_saddle_eV": 3.15}, {"from": "6 Ta", "site_eV": 3.11, "jump_Å": 0.1, "through": "6 Ta", "top_eV": 3.21}, {"from": "6 Ta", "site_eV": 2.66, "jump_Å": 1.4, "through": "5 Ta", "top_eV": 3.29}, {"from": "7 Ta", "site_eV": 2.05, "jump_Å": 1.1, "through": "5 Ta", "top_eV": 3.21}, {"from": "1 N, 5 Ta", "site_eV": 3.12, "jump_Å": 1.7, "through": "5 Ta", "top_eV": 3.18}, {"from": "6 Ta", "site_eV": 2.52, "jump_Å": 1.5, "through": "5 Ta", "top_eV": 2.51}, {"from": "6 Ta", "site_eV": 1.64, "jump_Å": 0.0, "saddle": "none on the potential"}, {"from": "6 Ta", "site_eV": 1.69, "jump_Å": 1.5, "through": "6 Ta", "top_eV": 2.27}, {"from": "6 Ta", "site_eV": 1.72, "jump_Å": 2.2, "through": "1 N, 5 Ta", "top_eV": 2.87}, {"from": "1 N, 6 Ta", "site_eV": 2.35, "jump_Å": 0.2, "through": "1 N, 6 Ta", "top_eV": 3.23}]}}}}, "doubts": ["Some of these results are doubtful; see the notes after them."], "notes_on_the_results": {"doubts": ["In cell 1, at the lowest site one of the host's N atoms has moved 2.1 Å, to another place. The search can miss lower sites of that sort, and the way to this one wasn't calculated.", "In cell 2, at the lowest site one of the host's N atoms has moved 4.0 Å, to another place. The search can miss lower sites of that sort, and the way to this one wasn't calculated."]}, "run_times": ["r²SCAN relaxation of the glass alone, in VASP, 3 runs (108 atoms): 477 to 573 s each on 16 vCPUs (AMD EPYC).", "a map of the guest's sites and hops on the learned potential PET-MAD-S 1.6, 3 runs (109 atoms): 5,151 to 7,939 s each on 32 vCPUs (AMD EPYC, Intel Xeon).", "r²SCAN single points, relaxations and vibrations at the guest's sites, in VASP, 6 runs (109 atoms): 541 to 1,929 s each on 32 vCPUs (AMD EPYC, Intel Xeon).", "final r²SCAN single point without spin, in VASP, 11 runs (108 to 109 atoms): 719 to 1,489 s each on 32 vCPUs (AMD EPYC, Intel Xeon).", "final r²SCAN single point with spin, in VASP, 3 runs (108 atoms): 1,871 to 2,558 s each on 32 vCPUs (AMD EPYC).", "r²SCAN single points with and without spin, in VASP, 8 runs (109 atoms): 468 to 755 s each on 16 vCPUs (AMD EPYC, Intel Xeon).", "final PBEsol single point without spin, in VASP, 11 runs (108 to 109 atoms): 268 to 578 s each on 32 vCPUs (AMD EPYC, Intel Xeon).", "final RPBE single point without spin, in VASP, 11 runs (108 to 109 atoms): 370 to 755 s each on 32 vCPUs (AMD EPYC, Intel Xeon).", "r²SCAN relaxation of the glass with its guest taken out, in VASP, 8 runs (108 atoms): 510 to 1,175 s each on 16 vCPUs (AMD EPYC, Intel Xeon).", "r²SCAN single points, saddles and vibrations along the guest's chains of hops, in VASP, 3 runs (109 atoms): 5,802 to 9,303 s each on 32 vCPUs (AMD EPYC, Intel Xeon).", "the guest in the host's atoms' places, on the learned potential PET-MAD-S 1.6, 3 runs (109 atoms): 1,155 to 1,476 s each on 32 vCPUs (AMD EPYC, Intel Xeon).", "r²SCAN single points of the guest's gas or crystal, in VASP (12 atoms): 258 s on 16 vCPUs (AMD EPYC).", "PBEsol single points of the guest's gas or crystal, in VASP (12 atoms): 180 s on 16 vCPUs (AMD EPYC).", "RPBE single points of the guest's gas or crystal, in VASP (12 atoms): 163 s on 16 vCPUs (AMD EPYC)."]}